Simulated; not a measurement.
{"formula": "Ru2P", "space_group": "Pnma", "property": "surface energy and work function", "of": {"face": "(0 0 1)", "termination": "Ru, with P at 0.27 Å beneath it as cut"}, "method": {"name": "r²SCAN on a slab", "program": "dft", "known_error": "In our r²SCAN tests, work functions were 0.2 eV too low on average and up to 0.7 (37 faces of 16 crystals), and five elements' mean surface energies within 21% of measurement; compounds' are untested."}, "notes": ["The surface stress is rough: in our test on one face of a metal, it went from 0.8 to 1.9 N/m with the mesh and the thickness.", "The cut breaks 26.6 Ru–P (2.26 to 2.90 Å) and 26.6 Ru–Ru (2.85 to 3.08 Å) bonds per nm², for the two new faces together.", "The slab is bare and stoichiometric. A learned potential (PET-OMat) chose its cut and starting positions, from which r²SCAN relaxed it. A reconstruction may have been missed, and no other thickness was tried."], "caution": "The crystal's structure or ground state is in some doubt; see the notes after the results.", "structure": {"cell": {"a": 5.842, "b": 3.86, "c": 6.992}, "sites": [["Ru", "4c", 0.0133, 0.25, 0.1503], ["Ru", "4c", 0.1387, 0.25, 0.5788], ["P", "4c", 0.2502, 0.25, 0.8891]], "relaxed_in": "r²SCAN", "starting_structure": "a measured one from the Crystallography Open Database", "slab": {"atoms": 24, "thickness_A": 14.0, "surface_cell": {"a": 3.86, "b": 5.84, "gamma": 90.0}}}, "values": {"surface_energy_J_per_m2": 1.91, "work_function_eV": 4.64, "tensile_surface_stress_averaged_over_directions_N_per_m": -0.4, "outer_atoms_move_out_from_slab_middle_A": {"Ru": -0.15}}, "ground_state": {"method": "r²SCAN", "program": "dft", "energy_above_hull_meV_per_atom": 21, "magnetic_order": "none"}, "notes_on_the_results": {"notes": ["The remaining notes are on the crystal's structure and ground state.", "Learned potentials relaxed some other structures of this formula and put them higher, and DFT didn't calculate them, so one may still be lower."]}, "run_times": {"this_property": ["The learned potential PET-OMat, first guess at the structure, which DFT may not use (12 atoms): 17 s on 4 vCPUs (AMD EPYC).", "The learned potential PET-OMat, screening and relaxations of candidate slabs, 3 runs (at most 112 atoms): from 39 s (1 face) to 2.6 min (12 faces) on 16 vCPUs (Intel Xeon), summing to 3.9 min.", "r²SCAN relaxation in a fixed cell, 4 runs (cell with vacuum): from 30 s (24 atoms, 70 k-points, 6 steps) to 78 s (60 atoms, 24 k-points, 6 steps) on 16 vCPUs (AMD EPYC), summing to 3.2 min.", "r²SCAN single point, 7 runs: from 9 s (12 atoms, 1,344 k-points) to 64 s (60 atoms, 48 k-points, cell with vacuum) on 16 vCPUs, summing to 3.4 min.", "Together these used 2.8 vCPU-hours.", "These runs were for 4 cuts of its faces together."]}}